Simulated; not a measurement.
{"formula": "MnCu3", "space_group": "Pm-3m", "property": "magnetic moments under pressure", "method": {"name": "r²SCAN, from cells of slightly less and more volume with the shape and atoms relaxed, at 0 K", "program": "dft", "known_error": "In our tests of r²SCAN on three strongly magnetic metals, the net moment's fall with pressure was within 12% of the measured one in two of them, but three times too small in YFe₂, and in 29 crystals whose d ln m/d ln V was 1 or more, another meta-GGA found no magnetic order in half, and typically differed by a factor of two in the rest."}, "notes": ["The remaining notes are on the crystal's structure and ground state.", "r²SCAN can give a metal moments that are too large, or that the real one lacks, and can choose the wrong order."], "caution": "The crystal's structure or ground state is in some doubt; see the notes after the results.", "structure": {"cell": {"a": 3.673}, "sites": [["Mn", "1a", 0, 0, 0], ["Cu", "3c", 0, 0.5, 0.5]], "relaxed_in": "r²SCAN", "starting_structure": "an ordered model of a disordered alloy, made by putting other elements into a structure from the Materials Project or the Crystallography Open Database and relaxing it with the learned potential PET-OMat"}, "values": {"log_moment_slope_with_log_volume": 0.35, "hydrostatic_bulk_modulus_GPa": 136}, "ground_state": {"method": "r²SCAN", "program": "dft", "energy_above_hull_meV_per_atom": 51, "magnetic_order": "antiferromagnetic"}, "notes_on_the_results": {"notes": ["With 2% less and more volume (steps of 0.02 in ln V), and the shape and atoms relaxed, in the same magnetic order, the pressure changes by +2.85 and −2.58 GPa, which is a bulk modulus of 136 GPa.", "The integral of the spin density's size, which is 1.13 μB per atom, changes by −0.71% when squeezed and by +0.68% when stretched, so d ln m/d ln V is 0.35.", "The remaining notes are on the crystal's structure and ground state.", "Another structure of this formula, one from the Materials Project in space group P6_3/mmc, lies 16 meV per atom below the crystal.", "In its magnetic order, a distortion strains the crystal by up to 1.4%, which is averaged out in the structure that is given."]}, "run_times": {"this_property": ["r²SCAN relaxation in a fixed cell, 5 runs (8 atoms, 968 k-points, spin-polarised, 1 step): 11 to 14 s each on 16 vCPUs (AMD EPYC), summing to 62 s."]}}